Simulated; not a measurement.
{"material": "amorphous Dy₀.₇Hf₀.₃O₁.₂N₀.₃ on GaN", "family": "amorphous insulators on GaN and silicon carbide", "design": {"channel": "GaN", "host": "Dy", "guest": "Hf", "share": 0.3, "nitrogen": 0.2}, "what": "one periodic stack of amorphous Dy₀.₇Hf₀.₃O₁.₂N₀.₃ and GaN(0001), with two interfaces", "formula": "Dy30Ga120Hf13H18N134O59", "method": "Quenched from the melt with the learned potential PET-MAD, and partly relaxed in r²SCAN (our DFT code) with the channel's inner planes held. The barriers use this stack's line-up, HSE06 edges for the channel, and dielectric-dependent PBE0 edges for the vibrating glass. The channel is two mirrored halves, whose backs are capped with hydrogen and face each other across a gap.", "check_against_measurements": {"summary": "Barriers for holes were compared with 18 photoemission values from three groups, mostly of simple oxides on GaN. A change of insulator within one group's values was 0.63 eV off, against 1.03 eV for predicting no change, but among the metal oxides alone it was hardly better than predicting no change. Barriers for electrons failed the same check (1.6 eV off, no better than no change), and oxynitrides, the interface's own dipole and the other properties are unchecked.", "properties": {"barrier for holes": {"bar": "missed, with an error in a change of 0.63 eV, where 0.5 was allowed and predicting no change gives 1.03", "least_change_taken_as_resolved": "0.65 eV"}}, "failed": {"barrier for electrons": "an error in a change of 1.63 eV, against a bar of 0.50 and 1.60 for predicting no change"}}, "known_limit": "Against 12 measured cases on GaN and SiC, ten of this method's conduction edges were within about 0.8 eV, as often high as low. MgO's was about 3 eV too low, and that of an oxide of Al and Ti 1.5 eV too high. So a change in the barrier for electrons between insulators was no better than predicting none. Where our DFT code holds a lanthanide's 4f shell in the core, it uses pslibrary's PAW files with an added f projector. That projector was set by agreement with VASP, so a repeat in VASP isn't wholly independent.", "caveats": ["The learned potential treated Dy as Y. DFT has Dy with its 4f shell in the core, so the edges leave out any 4f levels.", "By our own rule, a cell is partly crystallised if its cations' strongest Bragg peak is over half a perfect crystal's. Glassy ones have 0.15 to 0.4 of it, and some lie between.", "The hybrid's gaps of these glasses can miss those of real films by about 2 eV either way. Silica's is 9.9 eV against a measured 8.9 (Afanas'ev and Stesmans, 2000), and MgO's barriers on GaN are 2.3 eV for holes and 0.1 for electrons, against a measured 1.2 and 2.8 (Supardan and colleagues, 2019)."], "quench_ps": 13.8, "partly_crystallised": false, "strongest_bragg_peak_of_the_cations": 0.496, "barriers_ev": {"electrons": 0.858, "holes": 0.227}, "r2scan_gap_at_one_k_point_ev": 1.391, "largest_force_left_ev_angstrom": 0.329, "structure_from_learned_potential": {"lattice_angstrom": [[9.567, 5.524, 0.0], [-9.567, 5.524, 0.0], [0.0, 0.0, 46.306]], "sites_fractional": [["Ga", 0.9941, 0.4894, 0.6066], ["Ga", 0.167, 0.827, 0.6054], ["Ga", 0.9988, 0.9974, 0.605], ["Ga", 0.1736, 0.3437, 0.6062], ["Ga", 0.3352, 0.6678, 0.6069], ["Ga", 0.3262, 0.1609, 0.6046], ["Ga", 0.511, 0.4993, 0.6062], ["Ga", 0.6598, 0.8304, 0.6045], ["Ga", 0.4999, 0.0065, 0.6054], ["Ga", 0.6715, 0.3338, 0.6086], ["Ga", 0.8372, 0.672, 0.6055], ["Ga", 0.8385, 0.1633, 0.6055], ["N", 0.1639, 0.6567, 0.5924], ["N", 0.3299, 0.9968, 0.5913], ["N", 0.1633, 0.1696, 0.5923], ["N", 0.3449, 0.5056, 0.5927], ["N", 0.4961, 0.8365, 0.592], ["N", 0.5022, 0.3275, 0.5935], ["N", 0.6691, 0.6683, 0.5917], ["N", 0.8309, 0.9942, 0.5914], ["N", 0.6731, 0.1709, 0.5932], ["N", 0.8318, 0.4998, 0.5933], ["N", 0.0038, 0.8345, 0.5915], ["N", 0.0023, 0.3304, 0.5916], ["Ga", 0.1664, 0.6649, 0.5501], ["Ga", 0.3326, 0.9992, 0.5495], ["Ga", 0.1658, 0.1673, 0.5498], ["Ga", 0.3351, 0.5011, 0.5502], ["Ga", 0.4989, 0.8335, 0.5498], ["Ga", 0.5009, 0.3327, 0.5503], ["Ga", 0.667, 0.6669, 0.5496], ["Ga", 0.8331, 0.9993, 0.5495], ["Ga", 0.6678, 0.1678, 0.5503], ["Ga", 0.833, 0.4996, 0.5503], ["Ga", 0.0007, 0.8336, 0.5496], ["Ga", 0.0006, 0.3331, 0.5497], ["N", 0.0, 0.5, 0.536], ["N", 0.1667, 0.8333, 0.536], ["N", 0.0, 0.0, 0.536], ["N", 0.1667, 0.3333, 0.536], ["N", 0.3333, 0.6667, 0.536], ["N", 0.3333, 0.1667, 0.536], ["N", 0.5, 0.5, 0.536], ["N", 0.6667, 0.8333, 0.536], ["N", 0.5, 0.0, 0.536], ["N", 0.6667, 0.3333, 0.536], ["N", 0.8333, 0.6667, 0.536], ["N", 0.8333, 0.1667, 0.536], ["Ga", 0.0, 0.5, 0.4937], ["Ga", 0.1667, 0.8333, 0.4937], ["Ga", 0.0, 0.0, 0.4937], ["Ga", 0.1667, 0.3333, 0.4937], ["Ga", 0.3333, 0.6667, 0.4937], ["Ga", 0.3333, 0.1667, 0.4937], ["Ga", 0.5, 0.5, 0.4937], ["Ga", 0.6667, 0.8333, 0.4937], ["Ga", 0.5, 0.0, 0.4937], ["Ga", 0.6667, 0.3333, 0.4937], ["Ga", 0.8333, 0.6667, 0.4937], ["Ga", 0.8333, 0.1667, 0.4937], ["N", 0.1667, 0.6667, 0.4799], ["N", 0.3333, 1.0, 0.4799], ["N", 0.1667, 0.1667, 0.4799], ["N", 0.3333, 0.5, 0.4799], ["N", 0.5, 0.8333, 0.4799], ["N", 0.5, 0.3333, 0.4799], ["N", 0.6667, 0.6667, 0.4799], ["N", 0.8333, 1.0, 0.4799], ["N", 0.6667, 0.1667, 0.4799], ["N", 0.8333, 0.5, 0.4799], ["N", 0.0, 0.8333, 0.4799], ["N", 1.0, 0.3333, 0.4799], ["Ga", 0.1667, 0.6667, 0.4377], ["Ga", 0.3333, 1.0, 0.4377], ["Ga", 0.1667, 0.1667, 0.4377], ["Ga", 0.3333, 0.5, 0.4377], ["Ga", 0.5, 0.8333, 0.4377], ["Ga", 0.5, 0.3333, 0.4377], ["Ga", 0.6667, 0.6667, 0.4377], ["Ga", 0.8333, 1.0, 0.4377], ["Ga", 0.6667, 0.1667, 0.4377], ["Ga", 0.8333, 0.5, 0.4377], ["Ga", 0.0, 0.8333, 0.4377], ["Ga", 1.0, 0.3333, 0.4377], ["N", 0.0, 0.5, 0.4238], ["N", 0.1667, 0.8333, 0.4238], ["N", 0.0, 0.0, 0.4238], ["N", 0.1667, 0.3333, 0.4238], ["N", 0.3333, 0.6667, 0.4238], ["N", 0.3333, 0.1667, 0.4238], ["N", 0.5, 0.5, 0.4238], ["N", 0.6667, 0.8333, 0.4238], ["N", 0.5, 0.0, 0.4238], ["N", 0.6667, 0.3333, 0.4238], ["N", 0.8333, 0.6667, 0.4238], ["N", 0.8333, 0.1667, 0.4238], ["Ga", 0.0, 0.5, 0.3816], ["Ga", 0.1667, 0.8333, 0.3816], ["Ga", 0.0, 0.0, 0.3816], ["Ga", 0.1667, 0.3333, 0.3816], ["Ga", 0.3333, 0.6667, 0.3816], ["Ga", 0.3333, 0.1667, 0.3816], ["Ga", 0.5, 0.5, 0.3816], ["Ga", 0.6667, 0.8333, 0.3816], ["Ga", 0.5, 0.0, 0.3816], ["Ga", 0.6667, 0.3333, 0.3816], ["Ga", 0.8333, 0.6667, 0.3816], ["Ga", 0.8333, 0.1667, 0.3816], ["N", 0.1667, 0.6667, 0.3677], ["N", 0.3333, 1.0, 0.3677], ["N", 0.1667, 0.1667, 0.3677], ["N", 0.3333, 0.5, 0.3677], ["N", 0.5, 0.8333, 0.3677], ["N", 0.5, 0.3333, 0.3677], ["N", 0.6667, 0.6667, 0.3677], ["N", 0.8333, 1.0, 0.3677], ["N", 0.6667, 0.1667, 0.3677], ["N", 0.8333, 0.5, 0.3677], ["N", 0.0, 0.8333, 0.3677], ["N", 1.0, 0.3333, 0.3677], ["H", 0.3333, 1.0, 0.3457], ["H", 0.1667, 0.1667, 0.3457], ["H", 0.3333, 0.5, 0.3457], ["H", 0.5, 0.8333, 0.3457], ["H", 0.6667, 0.6667, 0.3457], ["H", 0.6667, 0.1667, 0.3457], ["H", 0.8333, 0.5, 0.3457], ["H", 0.0, 0.8333, 0.3457], ["H", 1.0, 0.3333, 0.3457], ["Ga", 0.9982, 0.5045, 0.0073], ["Ga", 0.1642, 0.8399, 0.9967], ["Ga", 0.0004, 0.0046, 0.0008], ["Ga", 0.1654, 0.3379, 0.9952], ["Ga", 0.3276, 0.6679, 0.9951], ["Ga", 0.3347, 0.1693, 0.9978], ["Ga", 0.5026, 0.5043, 0.9953], ["Ga", 0.6654, 0.8364, 0.0083], ["Ga", 0.4948, 0.0036, 0.9977], ["Ga", 0.6702, 0.3428, 0.0004], ["Ga", 0.8358, 0.6744, 0.0022], ["Ga", 0.8277, 0.1697, 0.0014], ["N", 0.1675, 0.672, 0.0131], ["N", 0.3315, 0.0022, 0.0133], ["N", 0.1671, 0.1738, 0.0125], ["N", 0.3336, 0.5039, 0.0108], ["N", 0.4953, 0.8347, 0.0122], ["N", 0.5008, 0.34, 0.013], ["N", 0.6634, 0.6675, 0.0143], ["N", 0.8321, 0.0046, 0.0151], ["N", 0.6611, 0.1689, 0.0139], ["N", 0.8351, 0.5086, 0.0163], ["N", 0.0008, 0.8398, 0.0148], ["N", 0.9994, 0.3358, 0.0134], ["Ga", 0.1691, 0.6699, 0.0559], ["Ga", 0.3329, 0.0009, 0.0551], ["Ga", 0.1682, 0.1687, 0.0549], ["Ga", 0.3337, 0.5003, 0.0538], ["Ga", 0.4966, 0.8335, 0.056], ["Ga", 0.4993, 0.3341, 0.055], ["Ga", 0.6652, 0.6638, 0.0569], ["Ga", 0.8353, 0.0019, 0.0574], ["Ga", 0.6648, 0.1665, 0.0558], ["Ga", 0.8322, 0.5004, 0.0578], ["Ga", 0.0014, 0.8345, 0.0562], ["Ga", 0.0013, 0.3326, 0.0564], ["N", 0.0, 0.5, 0.0699], ["N", 0.1667, 0.8333, 0.0699], ["N", 0.0, 0.0, 0.0699], ["N", 0.1667, 0.3333, 0.0699], ["N", 0.3333, 0.6667, 0.0699], ["N", 0.3333, 0.1667, 0.0699], ["N", 0.5, 0.5, 0.0699], ["N", 0.6667, 0.8333, 0.0699], ["N", 0.5, 0.0, 0.0699], ["N", 0.6667, 0.3333, 0.0699], ["N", 0.8333, 0.6667, 0.0699], ["N", 0.8333, 0.1667, 0.0699], ["Ga", 0.0, 0.5, 0.1122], ["Ga", 0.1667, 0.8333, 0.1122], ["Ga", 0.0, 0.0, 0.1122], ["Ga", 0.1667, 0.3333, 0.1122], ["Ga", 0.3333, 0.6667, 0.1122], ["Ga", 0.3333, 0.1667, 0.1122], ["Ga", 0.5, 0.5, 0.1122], ["Ga", 0.6667, 0.8333, 0.1122], ["Ga", 0.5, 0.0, 0.1122], ["Ga", 0.6667, 0.3333, 0.1122], ["Ga", 0.8333, 0.6667, 0.1122], ["Ga", 0.8333, 0.1667, 0.1122], ["N", 0.1667, 0.6667, 0.126], ["N", 0.3333, 1.0, 0.126], ["N", 0.1667, 0.1667, 0.126], ["N", 0.3333, 0.5, 0.126], ["N", 0.5, 0.8333, 0.126], ["N", 0.5, 0.3333, 0.126], ["N", 0.6667, 0.6667, 0.126], ["N", 0.8333, 1.0, 0.126], ["N", 0.6667, 0.1667, 0.126], ["N", 0.8333, 0.5, 0.126], ["N", 0.0, 0.8333, 0.126], ["N", 1.0, 0.3333, 0.126], ["Ga", 0.1667, 0.6667, 0.1683], ["Ga", 0.3333, 1.0, 0.1683], ["Ga", 0.1667, 0.1667, 0.1683], ["Ga", 0.3333, 0.5, 0.1683], ["Ga", 0.5, 0.8333, 0.1683], ["Ga", 0.5, 0.3333, 0.1683], ["Ga", 0.6667, 0.6667, 0.1683], ["Ga", 0.8333, 1.0, 0.1683], ["Ga", 0.6667, 0.1667, 0.1683], ["Ga", 0.8333, 0.5, 0.1683], ["Ga", 0.0, 0.8333, 0.1683], ["Ga", 1.0, 0.3333, 0.1683], ["N", 0.0, 0.5, 0.1821], ["N", 0.1667, 0.8333, 0.1821], ["N", 0.0, 0.0, 0.1821], ["N", 0.1667, 0.3333, 0.1821], ["N", 0.3333, 0.6667, 0.1821], ["N", 0.3333, 0.1667, 0.1821], ["N", 0.5, 0.5, 0.1821], ["N", 0.6667, 0.8333, 0.1821], ["N", 0.5, 0.0, 0.1821], ["N", 0.6667, 0.3333, 0.1821], ["N", 0.8333, 0.6667, 0.1821], ["N", 0.8333, 0.1667, 0.1821], ["Ga", 0.0, 0.5, 0.2243], ["Ga", 0.1667, 0.8333, 0.2243], ["Ga", 0.0, 0.0, 0.2243], ["Ga", 0.1667, 0.3333, 0.2243], ["Ga", 0.3333, 0.6667, 0.2243], ["Ga", 0.3333, 0.1667, 0.2243], ["Ga", 0.5, 0.5, 0.2243], ["Ga", 0.6667, 0.8333, 0.2243], ["Ga", 0.5, 0.0, 0.2243], ["Ga", 0.6667, 0.3333, 0.2243], ["Ga", 0.8333, 0.6667, 0.2243], ["Ga", 0.8333, 0.1667, 0.2243], ["N", 0.1667, 0.6667, 0.2382], ["N", 0.3333, 1.0, 0.2382], ["N", 0.1667, 0.1667, 0.2382], ["N", 0.3333, 0.5, 0.2382], ["N", 0.5, 0.8333, 0.2382], ["N", 0.5, 0.3333, 0.2382], ["N", 0.6667, 0.6667, 0.2382], ["N", 0.8333, 1.0, 0.2382], ["N", 0.6667, 0.1667, 0.2382], ["N", 0.8333, 0.5, 0.2382], ["N", 0.0, 0.8333, 0.2382], ["N", 1.0, 0.3333, 0.2382], ["H", 0.3333, 1.0, 0.2602], ["H", 0.1667, 0.1667, 0.2602], ["H", 0.3333, 0.5, 0.2602], ["H", 0.5, 0.8333, 0.2602], ["H", 0.6667, 0.6667, 0.2602], ["H", 0.6667, 0.1667, 0.2602], ["H", 0.8333, 0.5, 0.2602], ["H", 0.0, 0.8333, 0.2602], ["H", 1.0, 0.3333, 0.2602], ["O", 0.3466, 0.1826, 0.9587], ["O", 0.5647, 0.4038, 0.7945], ["O", 0.4016, 0.876, 0.7476], ["Dy", 0.4179, 0.8549, 0.7951], ["Dy", 0.5451, 0.0686, 0.8724], ["Dy", 0.9613, 0.1501, 0.9346], ["N", 0.157, 0.0364, 0.7073], ["O", 0.924, 0.5946, 0.6921], ["Dy", 0.6538, 0.3683, 0.7477], ["O", 0.9661, 0.4419, 0.6459], ["N", 0.0314, 0.3594, 0.8947], ["N", 0.4939, 0.7066, 0.705], ["Dy", 0.623, 0.0382, 0.7363], ["Dy", 0.1713, 0.076, 0.868], ["N", 0.309, 0.7009, 0.833], ["O", 0.7814, 0.9139, 0.747], ["O", 0.4967, 0.0387, 0.6444], ["Dy", 0.4376, 0.5036, 0.7994], ["Hf", 0.1764, 0.5207, 0.9273], ["N", 0.3004, 0.9533, 0.8129], ["O", 0.3232, 0.2839, 0.8868], ["O", 0.6978, 0.79, 0.8333], ["O", 0.7542, 0.1128, 0.9018], ["N", 0.554, 0.6862, 0.7701], ["Dy", 0.4661, 0.1894, 0.6705], ["O", 0.1416, 0.5252, 0.7126], ["O", 0.4589, 0.5234, 0.8481], ["Dy", 0.6648, 0.1933, 0.9384], ["Dy", 0.0329, 0.8352, 0.6744], ["Dy", 0.3306, 0.6204, 0.7406], ["O", 0.8448, 0.6893, 0.6452], ["O", 0.9865, 0.9856, 0.6461], ["O", 0.1928, 0.6436, 0.773], ["Hf", 0.706, 0.5175, 0.9374], ["N", 0.1491, 0.3447, 0.9534], ["O", 0.8153, 0.1602, 0.9619], ["Dy", 0.5484, 0.3992, 0.8662], ["Dy", 0.1321, 0.6065, 0.6694], ["Dy", 0.836, 0.2683, 0.6786], ["N", 0.8366, 0.8315, 0.6981], ["O", 0.825, 0.6857, 0.9629], ["O", 0.1067, 0.8402, 0.7546], ["Dy", 0.5167, 0.7555, 0.8595], ["Hf", 0.0806, 0.2254, 0.8015], ["Dy", 0.9852, 0.843, 0.936], ["N", 0.3174, 0.6759, 0.9541], ["O", 0.6467, 0.7231, 0.8942], ["O", 0.0677, 0.1977, 0.8495], ["O", 0.6029, 0.1868, 0.7806], ["O", 0.3732, 0.149, 0.7557], ["N", 0.6303, 0.5146, 0.7123], ["O", 0.4824, 0.8625, 0.8974], ["O", 0.8518, 0.14, 0.6449], ["Hf", 0.4309, 0.1725, 0.8021], ["Hf", 0.8009, 0.9533, 0.6675], ["O", 0.2174, 0.4227, 0.819], ["O", 0.8656, 0.6491, 0.9061], ["Dy", 0.9215, 0.5134, 0.8779], ["O", 0.9723, 0.0023, 0.9617], ["O", 0.8711, 0.7806, 0.7908], ["O", 0.585, 0.9779, 0.8379], ["O", 0.1547, 0.7933, 0.6441], ["Hf", 0.734, 0.5364, 0.6734], ["Hf", 0.1277, 0.5413, 0.8094], ["O", 0.8525, 0.5094, 0.7655], ["Dy", 0.2716, 0.2535, 0.7375], ["Hf", 0.2044, 0.8073, 0.8473], ["Hf", 0.9018, 0.1987, 0.8713], ["Dy", 0.41, 0.5292, 0.6713], ["O", 0.6857, 0.015, 0.6913], ["O", 0.4973, 0.0039, 0.9573], ["O", 0.2456, 0.1791, 0.81], ["O", 0.341, 0.5411, 0.9056], ["Dy", 0.753, 0.1644, 0.8077], ["Hf", 0.9658, 0.001, 0.7252], ["Hf", 0.7321, 0.8541, 0.7909], ["O", 0.8881, 0.0592, 0.8076], ["O", 0.5549, 0.5006, 0.6461], ["O", 0.051, 0.8791, 0.844], ["Dy", 0.0314, 0.6243, 0.7367], ["O", 0.456, 0.0455, 0.7031], ["N", 0.5296, 0.5251, 0.9531], ["O", 0.1333, 0.6501, 0.9012], ["O", 0.3286, 0.3308, 0.6943], ["O", 0.281, 0.4177, 0.7636], ["O", 0.1955, 0.7923, 0.7013], ["O", 0.295, 0.9597, 0.8807], ["O", 0.2962, 0.1473, 0.6439], ["Dy", 0.3099, 0.8583, 0.9281], ["O", 0.2044, 0.3806, 0.6457], ["O", 0.8035, 0.279, 0.8512], ["N", 0.0205, 0.6116, 0.8336], ["O", 0.64, 0.3493, 0.9045], ["O", 0.34, 0.6742, 0.648], ["Dy", 0.3398, 0.3352, 0.9348], ["O", 0.9898, 0.9956, 0.8978], ["Hf", 0.277, 0.9565, 0.7286], ["Dy", 0.4712, 0.8747, 0.6739], ["Dy", 0.5196, 0.7137, 0.9303], ["O", 0.0727, 0.1111, 0.7635], ["O", 0.6408, 0.9746, 0.7818], ["Dy", 0.0952, 0.9382, 0.7945], ["Hf", 0.6538, 0.7092, 0.7262], ["O", 0.6827, 0.3426, 0.6539], ["O", 0.9631, 0.1405, 0.6986], ["O", 0.7316, 0.2614, 0.7202], ["O", 0.7579, 0.5552, 0.8529], ["O", 0.9755, 0.3337, 0.7968], ["O", 0.5026, 0.2112, 0.8433], ["Dy", 0.8186, 0.5786, 0.8072], ["Dy", 0.829, 0.7741, 0.8689], ["N", 0.7238, 0.3829, 0.962], ["Dy", 0.1474, 0.1893, 0.6678], ["Dy", 0.2437, 0.414, 0.8657], ["N", 0.1536, 0.8451, 0.9573], ["O", 0.6348, 0.8307, 0.6446]]}, "structure_after_r2scan": {"lattice_angstrom": [[9.567, 5.524, 0.0], [-9.567, 5.524, 0.0], [0.0, 0.0, 46.306]], "sites_fractional": [["Ga", 0.9957, 0.4916, 0.6059], ["Ga", 0.1691, 0.829, 0.6056], ["Ga", 1.0, 0.9982, 0.6059], ["Ga", 0.1726, 0.3401, 0.6067], ["Ga", 0.3363, 0.6662, 0.606], ["Ga", 0.3325, 0.1662, 0.6072], ["Ga", 0.5115, 0.5006, 0.6057], ["Ga", 0.6628, 0.8322, 0.6054], ["Ga", 0.503, 0.005, 0.6051], ["Ga", 0.6732, 0.3367, 0.6085], ["Ga", 0.8378, 0.6712, 0.6048], ["Ga", 0.838, 0.1663, 0.608], ["N", 0.166, 0.6592, 0.5922], ["N", 0.333, 0.0005, 0.5923], ["N", 0.167, 0.1682, 0.5932], ["N", 0.3434, 0.5029, 0.5925], ["N", 0.4985, 0.8353, 0.5918], ["N", 0.5038, 0.3298, 0.5931], ["N", 0.6705, 0.6704, 0.5915], ["N", 0.8331, 0.9984, 0.5927], ["N", 0.6743, 0.172, 0.5933], ["N", 0.8338, 0.5007, 0.5924], ["N", 0.0055, 0.8361, 0.5917], ["N", 0.0024, 0.3297, 0.5921], ["Ga", 0.1664, 0.6653, 0.5501], ["Ga", 0.3331, 0.0003, 0.5502], ["Ga", 0.1668, 0.1671, 0.5505], ["Ga", 0.3348, 0.5005, 0.5502], ["Ga", 0.4995, 0.8335, 0.5498], ["Ga", 0.5008, 0.3325, 0.5505], ["Ga", 0.667, 0.6674, 0.5497], ["Ga", 0.8334, 0.0003, 0.5503], ["Ga", 0.6686, 0.1684, 0.5506], ["Ga", 0.833, 0.4995, 0.5501], ["Ga", 0.0009, 0.8341, 0.5498], ["Ga", 0.0001, 0.3323, 0.5502], ["N", 0.0, 0.5, 0.536], ["N", 0.1667, 0.8333, 0.536], ["N", 0.0, 0.0, 0.536], ["N", 0.1667, 0.3333, 0.536], ["N", 0.3333, 0.6667, 0.536], ["N", 0.3333, 0.1667, 0.536], ["N", 0.5, 0.5, 0.536], ["N", 0.6667, 0.8333, 0.536], ["N", 0.5, 0.0, 0.536], ["N", 0.6667, 0.3333, 0.536], ["N", 0.8333, 0.6667, 0.536], ["N", 0.8333, 0.1667, 0.536], ["Ga", 0.0, 0.5, 0.4937], ["Ga", 0.1667, 0.8333, 0.4937], ["Ga", 0.0, 0.0, 0.4937], ["Ga", 0.1667, 0.3333, 0.4937], ["Ga", 0.3333, 0.6667, 0.4937], ["Ga", 0.3333, 0.1667, 0.4937], ["Ga", 0.5, 0.5, 0.4937], ["Ga", 0.6667, 0.8333, 0.4937], ["Ga", 0.5, 0.0, 0.4937], ["Ga", 0.6667, 0.3333, 0.4937], ["Ga", 0.8333, 0.6667, 0.4937], ["Ga", 0.8333, 0.1667, 0.4937], ["N", 0.1667, 0.6667, 0.4799], ["N", 0.3333, 1.0, 0.4799], ["N", 0.1667, 0.1667, 0.4799], ["N", 0.3333, 0.5, 0.4799], ["N", 0.5, 0.8333, 0.4799], ["N", 0.5, 0.3333, 0.4799], ["N", 0.6667, 0.6667, 0.4799], ["N", 0.8333, 1.0, 0.4799], ["N", 0.6667, 0.1667, 0.4799], ["N", 0.8333, 0.5, 0.4799], ["N", 0.0, 0.8333, 0.4799], ["N", 1.0, 0.3333, 0.4799], ["Ga", 0.1667, 0.6667, 0.4377], ["Ga", 0.3333, 1.0, 0.4377], ["Ga", 0.1667, 0.1667, 0.4377], ["Ga", 0.3333, 0.5, 0.4377], ["Ga", 0.5, 0.8333, 0.4377], ["Ga", 0.5, 0.3333, 0.4377], ["Ga", 0.6667, 0.6667, 0.4377], ["Ga", 0.8333, 1.0, 0.4377], ["Ga", 0.6667, 0.1667, 0.4377], ["Ga", 0.8333, 0.5, 0.4377], ["Ga", 0.0, 0.8333, 0.4377], ["Ga", 1.0, 0.3333, 0.4377], ["N", 0.0, 0.5, 0.4238], ["N", 0.1667, 0.8333, 0.4238], ["N", 0.0, 0.0, 0.4238], ["N", 0.1667, 0.3333, 0.4238], ["N", 0.3333, 0.6667, 0.4238], ["N", 0.3333, 0.1667, 0.4238], ["N", 0.5, 0.5, 0.4238], ["N", 0.6667, 0.8333, 0.4238], ["N", 0.5, 0.0, 0.4238], ["N", 0.6667, 0.3333, 0.4238], ["N", 0.8333, 0.6667, 0.4238], ["N", 0.8333, 0.1667, 0.4238], ["Ga", 0.0, 0.5, 0.3816], ["Ga", 0.1667, 0.8333, 0.3816], ["Ga", 0.0, 0.0, 0.3816], ["Ga", 0.1667, 0.3333, 0.3816], ["Ga", 0.3333, 0.6667, 0.3816], ["Ga", 0.3333, 0.1667, 0.3816], ["Ga", 0.5, 0.5, 0.3816], ["Ga", 0.6667, 0.8333, 0.3816], ["Ga", 0.5, 0.0, 0.3816], ["Ga", 0.6667, 0.3333, 0.3816], ["Ga", 0.8333, 0.6667, 0.3816], ["Ga", 0.8333, 0.1667, 0.3816], ["N", 0.1667, 0.6667, 0.3677], ["N", 0.3333, 1.0, 0.3677], ["N", 0.1667, 0.1667, 0.3677], ["N", 0.3333, 0.5, 0.3677], ["N", 0.5, 0.8333, 0.3677], ["N", 0.5, 0.3333, 0.3677], ["N", 0.6667, 0.6667, 0.3677], ["N", 0.8333, 1.0, 0.3677], ["N", 0.6667, 0.1667, 0.3677], ["N", 0.8333, 0.5, 0.3677], ["N", 0.0, 0.8333, 0.3677], ["N", 1.0, 0.3333, 0.3677], ["H", 0.3333, 1.0, 0.3457], ["H", 0.1667, 0.1667, 0.3457], ["H", 0.3333, 0.5, 0.3457], ["H", 0.5, 0.8333, 0.3457], ["H", 0.6667, 0.6667, 0.3457], ["H", 0.6667, 0.1667, 0.3457], ["H", 0.8333, 0.5, 0.3457], ["H", 0.0, 0.8333, 0.3457], ["H", 1.0, 0.3333, 0.3457], ["Ga", 0.9971, 0.5029, 0.0061], ["Ga", 0.1641, 0.837, 0.9959], ["Ga", 0.999, 0.0007, 0.0008], ["Ga", 0.1653, 0.335, 0.9952], ["Ga", 0.3272, 0.6639, 0.9946], ["Ga", 0.3343, 0.1664, 0.9985], ["Ga", 0.5023, 0.5004, 0.9951], ["Ga", 0.6662, 0.8359, 0.0083], ["Ga", 0.4938, 0.0003, 0.9976], ["Ga", 0.6711, 0.3402, 0.9996], ["Ga", 0.835, 0.6722, 0.0015], ["Ga", 0.8277, 0.1676, 0.0013], ["N", 0.1676, 0.6695, 0.0127], ["N", 0.3308, 0.999, 0.0133], ["N", 0.1661, 0.1704, 0.0126], ["N", 0.3339, 0.5011, 0.0108], ["N", 0.4951, 0.8324, 0.012], ["N", 0.5019, 0.3375, 0.013], ["N", 0.6634, 0.6663, 0.0139], ["N", 0.8328, 0.0037, 0.0153], ["N", 0.6607, 0.1662, 0.0137], ["N", 0.8343, 0.507, 0.0159], ["N", 0.0003, 0.8365, 0.0145], ["N", 0.9992, 0.3347, 0.0131], ["Ga", 0.1689, 0.6695, 0.0554], ["Ga", 0.3326, 0.0002, 0.055], ["Ga", 0.1677, 0.1682, 0.0549], ["Ga", 0.3337, 0.5, 0.0537], ["Ga", 0.4962, 0.8332, 0.0558], ["Ga", 0.4997, 0.334, 0.0549], ["Ga", 0.6653, 0.6636, 0.0565], ["Ga", 0.8355, 0.002, 0.0574], ["Ga", 0.6646, 0.1663, 0.0556], ["Ga", 0.8323, 0.5004, 0.0574], ["Ga", 0.0013, 0.834, 0.0559], ["Ga", 0.0013, 0.3328, 0.0561], ["N", 0.0, 0.5, 0.0699], ["N", 0.1667, 0.8333, 0.0699], ["N", 0.0, 0.0, 0.0699], ["N", 0.1667, 0.3333, 0.0699], ["N", 0.3333, 0.6667, 0.0699], ["N", 0.3333, 0.1667, 0.0699], ["N", 0.5, 0.5, 0.0699], ["N", 0.6667, 0.8333, 0.0699], ["N", 0.5, 0.0, 0.0699], ["N", 0.6667, 0.3333, 0.0699], ["N", 0.8333, 0.6667, 0.0699], ["N", 0.8333, 0.1667, 0.0699], ["Ga", 0.0, 0.5, 0.1122], ["Ga", 0.1667, 0.8333, 0.1122], ["Ga", 0.0, 0.0, 0.1122], ["Ga", 0.1667, 0.3333, 0.1122], ["Ga", 0.3333, 0.6667, 0.1122], ["Ga", 0.3333, 0.1667, 0.1122], ["Ga", 0.5, 0.5, 0.1122], ["Ga", 0.6667, 0.8333, 0.1122], ["Ga", 0.5, 0.0, 0.1122], ["Ga", 0.6667, 0.3333, 0.1122], ["Ga", 0.8333, 0.6667, 0.1122], ["Ga", 0.8333, 0.1667, 0.1122], ["N", 0.1667, 0.6667, 0.126], ["N", 0.3333, 1.0, 0.126], ["N", 0.1667, 0.1667, 0.126], ["N", 0.3333, 0.5, 0.126], ["N", 0.5, 0.8333, 0.126], ["N", 0.5, 0.3333, 0.126], ["N", 0.6667, 0.6667, 0.126], ["N", 0.8333, 1.0, 0.126], ["N", 0.6667, 0.1667, 0.126], ["N", 0.8333, 0.5, 0.126], ["N", 0.0, 0.8333, 0.126], ["N", 1.0, 0.3333, 0.126], ["Ga", 0.1667, 0.6667, 0.1683], ["Ga", 0.3333, 1.0, 0.1683], ["Ga", 0.1667, 0.1667, 0.1683], ["Ga", 0.3333, 0.5, 0.1683], ["Ga", 0.5, 0.8333, 0.1683], ["Ga", 0.5, 0.3333, 0.1683], ["Ga", 0.6667, 0.6667, 0.1683], ["Ga", 0.8333, 1.0, 0.1683], ["Ga", 0.6667, 0.1667, 0.1683], ["Ga", 0.8333, 0.5, 0.1683], ["Ga", 0.0, 0.8333, 0.1683], ["Ga", 1.0, 0.3333, 0.1683], ["N", 0.0, 0.5, 0.1821], ["N", 0.1667, 0.8333, 0.1821], ["N", 0.0, 0.0, 0.1821], ["N", 0.1667, 0.3333, 0.1821], ["N", 0.3333, 0.6667, 0.1821], ["N", 0.3333, 0.1667, 0.1821], ["N", 0.5, 0.5, 0.1821], ["N", 0.6667, 0.8333, 0.1821], ["N", 0.5, 0.0, 0.1821], ["N", 0.6667, 0.3333, 0.1821], ["N", 0.8333, 0.6667, 0.1821], ["N", 0.8333, 0.1667, 0.1821], ["Ga", 0.0, 0.5, 0.2243], ["Ga", 0.1667, 0.8333, 0.2243], ["Ga", 0.0, 0.0, 0.2243], ["Ga", 0.1667, 0.3333, 0.2243], ["Ga", 0.3333, 0.6667, 0.2243], ["Ga", 0.3333, 0.1667, 0.2243], ["Ga", 0.5, 0.5, 0.2243], ["Ga", 0.6667, 0.8333, 0.2243], ["Ga", 0.5, 0.0, 0.2243], ["Ga", 0.6667, 0.3333, 0.2243], ["Ga", 0.8333, 0.6667, 0.2243], ["Ga", 0.8333, 0.1667, 0.2243], ["N", 0.1667, 0.6667, 0.2382], ["N", 0.3333, 1.0, 0.2382], ["N", 0.1667, 0.1667, 0.2382], ["N", 0.3333, 0.5, 0.2382], ["N", 0.5, 0.8333, 0.2382], ["N", 0.5, 0.3333, 0.2382], ["N", 0.6667, 0.6667, 0.2382], ["N", 0.8333, 1.0, 0.2382], ["N", 0.6667, 0.1667, 0.2382], ["N", 0.8333, 0.5, 0.2382], ["N", 0.0, 0.8333, 0.2382], ["N", 1.0, 0.3333, 0.2382], ["H", 0.3333, 1.0, 0.2602], ["H", 0.1667, 0.1667, 0.2602], ["H", 0.3333, 0.5, 0.2602], ["H", 0.5, 0.8333, 0.2602], ["H", 0.6667, 0.6667, 0.2602], ["H", 0.6667, 0.1667, 0.2602], ["H", 0.8333, 0.5, 0.2602], ["H", 0.0, 0.8333, 0.2602], ["H", 1.0, 0.3333, 0.2602], ["O", 0.3456, 0.1747, 0.9596], ["O", 0.5494, 0.3787, 0.7935], ["O", 0.3888, 0.8827, 0.7509], ["Dy", 0.418, 0.8261, 0.7933], ["Dy", 0.547, 0.0468, 0.8709], ["Dy", 0.9612, 0.1391, 0.935], ["N", 0.1549, 0.0297, 0.7072], ["O", 0.9081, 0.5815, 0.6913], ["Dy", 0.6283, 0.3594, 0.7456], ["O", 0.9742, 0.4533, 0.6451], ["N", 0.0278, 0.3441, 0.8944], ["N", 0.4579, 0.6778, 0.7055], ["Dy", 0.5962, 0.0421, 0.7367], ["Dy", 0.1665, 0.0545, 0.8694], ["N", 0.301, 0.676, 0.8315], ["O", 0.8006, 0.8498, 0.7515], ["O", 0.507, 0.026, 0.6443], ["Dy", 0.4264, 0.481, 0.8004], ["Hf", 0.1752, 0.5086, 0.9269], ["N", 0.288, 0.9252, 0.8108], ["O", 0.3197, 0.2646, 0.8874], ["O", 0.675, 0.7625, 0.8335], ["O", 0.7554, 0.093, 0.9027], ["N", 0.5354, 0.6619, 0.7702], ["Dy", 0.4954, 0.1728, 0.6713], ["O", 0.0808, 0.4762, 0.7086], ["O", 0.4512, 0.4973, 0.8488], ["Dy", 0.663, 0.1801, 0.9376], ["Dy", 0.0211, 0.8223, 0.6737], ["Dy", 0.2817, 0.5424, 0.7363], ["O", 0.8453, 0.684, 0.644], ["O", 0.9906, 0.9905, 0.647], ["O", 0.177, 0.6103, 0.7692], ["Hf", 0.7051, 0.5055, 0.9365], ["N", 0.1502, 0.3353, 0.9535], ["O", 0.8136, 0.151, 0.962], ["Dy", 0.5387, 0.3693, 0.8659], ["Dy", 0.14, 0.6133, 0.6684], ["Dy", 0.8749, 0.3064, 0.6823], ["N", 0.8247, 0.8182, 0.6964], ["O", 0.8199, 0.675, 0.9621], ["O", 0.0833, 0.827, 0.7536], ["Dy", 0.5021, 0.7266, 0.86], ["Hf", 0.0768, 0.2056, 0.8013], ["Dy", 0.9796, 0.8302, 0.9347], ["N", 0.3168, 0.6656, 0.9535], ["O", 0.6459, 0.7041, 0.8937], ["O", 0.0645, 0.1742, 0.8499], ["O", 0.6069, 0.1725, 0.7801], ["O", 0.3897, 0.1433, 0.7519], ["N", 0.6084, 0.5059, 0.711], ["O", 0.4831, 0.8473, 0.8973], ["O", 0.8461, 0.1527, 0.6482], ["Hf", 0.4225, 0.1444, 0.801], ["Hf", 0.8053, 0.9644, 0.6699], ["O", 0.2068, 0.3998, 0.8205], ["O", 0.8632, 0.6323, 0.9052], ["Dy", 0.9224, 0.4957, 0.8781], ["O", 0.9617, 0.9842, 0.962], ["O", 0.8555, 0.7391, 0.8003], ["O", 0.5719, 0.9493, 0.8353], ["O", 0.1603, 0.7987, 0.6444], ["Hf", 0.7229, 0.5346, 0.6724], ["Hf", 0.1236, 0.52, 0.808], ["O", 0.8315, 0.486, 0.7625], ["Dy", 0.2589, 0.2266, 0.7397], ["Hf", 0.201, 0.7883, 0.8459], ["Hf", 0.9004, 0.1761, 0.8719], ["Dy", 0.398, 0.5142, 0.6707], ["O", 0.6741, 0.9795, 0.6986], ["O", 0.4932, 0.9963, 0.9572], ["O", 0.2414, 0.1556, 0.8082], ["O", 0.3395, 0.5303, 0.9048], ["Dy", 0.7473, 0.1335, 0.8068], ["Hf", 0.9595, 0.9746, 0.7259], ["Hf", 0.7204, 0.8221, 0.7912], ["O", 0.8854, 0.0291, 0.8077], ["O", 0.5549, 0.5081, 0.6451], ["O", 0.0478, 0.8566, 0.8463], ["Dy", 0.0113, 0.6087, 0.7356], ["O", 0.435, 0.0044, 0.7014], ["N", 0.5282, 0.5128, 0.953], ["O", 0.1309, 0.6355, 0.9012], ["O", 0.279, 0.3558, 0.7036], ["O", 0.251, 0.3777, 0.768], ["O", 0.1721, 0.7687, 0.7029], ["O", 0.2972, 0.94, 0.8792], ["O", 0.3268, 0.1742, 0.6475], ["Dy", 0.3075, 0.8452, 0.9275], ["O", 0.1989, 0.3672, 0.646], ["O", 0.789, 0.2406, 0.8514], ["N", 0.0143, 0.5851, 0.8328], ["O", 0.6337, 0.3326, 0.9049], ["O", 0.3404, 0.6646, 0.6467], ["Dy", 0.3388, 0.3232, 0.9345], ["O", 0.999, 0.9983, 0.9001], ["Hf", 0.2638, 0.9354, 0.7287], ["Dy", 0.4776, 0.8568, 0.6745], ["Dy", 0.519, 0.6996, 0.9297], ["O", 0.0637, 0.0879, 0.7637], ["O", 0.6455, 0.9529, 0.7773], ["Dy", 0.0735, 0.9107, 0.7957], ["Hf", 0.6322, 0.6948, 0.7254], ["O", 0.686, 0.3505, 0.6511], ["O", 0.9566, 0.1231, 0.7005], ["O", 0.6873, 0.2546, 0.7115], ["O", 0.7484, 0.5233, 0.8529], ["O", 0.9659, 0.3082, 0.7967], ["O", 0.4968, 0.1856, 0.8419], ["Dy", 0.805, 0.5313, 0.8071], ["Dy", 0.8158, 0.7398, 0.8642], ["N", 0.7304, 0.3751, 0.9613], ["Dy", 0.1534, 0.1836, 0.6709], ["Dy", 0.2372, 0.3906, 0.8663], ["N", 0.1485, 0.8326, 0.9565], ["O", 0.6424, 0.8405, 0.6454]]}, "definitions": "The barrier for holes is the channel's valence edge less the insulator's, and that for electrons is the insulator's conduction edge less the channel's. By our own rule, the glass's valence edge passes over one filled level for every 20 anions, which in oxides usually puts it 0.2 to 0.7 eV under the highest, and with nitrogen can put it further. Its conduction edge passes over up to as many empty levels that are spread over fewer than ten atoms.", "run_times": ["r²SCAN and HSE06 on the channel's crystal in our DFT code (4 atoms): 11 s on 16 vCPUs (Intel Xeon).", "melt, quench and vibrations of the glass with PET-MAD, 6 runs (100 atoms): 1,062 to 2,662 s each on 4 vCPUs (AMD EPYC, Intel Xeon).", "r²SCAN relaxation of the glass in our DFT code, 6 runs (100 atoms): 320 to 620 s each on 16 vCPUs (Intel Xeon).", "levels of the glass in our DFT code, once with HSE06 and twice with dielectric-dependent PBE0, 6 runs (100 atoms): 466 to 800 s each on 16 vCPUs (Intel Xeon).", "melt and quench of the insulator on the channel with PET-MAD, 10 runs (284 atoms): 561 to 2,391 s each on 16 vCPUs (AMD EPYC, Intel Xeon).", "r²SCAN relaxation of the stack in our DFT code, 10 runs (374 atoms): 471 to 1,195 s each on 16 vCPUs (Intel Xeon)."]}